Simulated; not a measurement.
{"step": "cyclo[C(CF3)CHC(CF3)OSiHO]* → cyclo[C(CF3)CHC(CF3)OSiO]* + H*", "face": "Ir(211)", "about": "Part of a network of reactions for the thermal atomic layer deposition of Ir on itself. The slab was cut from the crystal at rev-vdW-DF2's lattice (a = 3.859 Å), and is 8.5 Å thick, with its lowest 50% of atoms held. It has (111) terraces three atoms wide, between (100) steps. In rev-vdW-DF2's tests of this slab with Cl, CO and an adatom, a finer k-mesh than the energies' moved an energy of adsorption by up to 0.008 eV (0.4%), a wider cell (where the site was the same) by 0.009 eV (0.5%), and more held layers by 0.02 eV (1.2%), where the percentages are of those energies' mean size.", "method": "Plane-wave PAW DFT in our DFT code. rev-vdW-DF2 made the structures and vibrations, from starts that learned potentials proposed, and r²SCAN+rVV10, optB88-vdW and RPBE are single points on those structures. optB88-vdW is close kin to rev-vdW-DF2, so their agreement shows little, and RPBE has no dispersion, so it binds large fragments too weakly. A star marks what is adsorbed. Each fragment is alone in its cell on a clean face, where a film that grows is crowded and rough. Energies are electronic, with no zero-point energy unless they say so. The slab is Ir120, with its lowest 60 atoms held, in a cell of 1.82 nm² by 25 Å, with a dipole correction. Its k-mesh is 2×2 shifted for structures and 2×2 shifted for energies, which are extrapolated from a Gaussian smearing of 0.2 eV. Each energy had a search for lower electronic states. rev-vdW-DF2's also tested for a magnet, and the other methods have spin only where it found one. Wavenumbers are with the slab held still, so by the reduced mass the stretch of a bond to one of its atoms is too low, by up to about half where that atom is much the lighter. Reactants and products are each at their lowest found, and apart, from runs that aren't among those timed here. Atoms count as bonded within 1.22 times the sum of their covalent radii plus 0.1 Å, and hollows of different stacking aren't told apart.", "search": "The learned potential PET-MAD began 18 scans and 40 guesses with the bonds half made, and refined the lowest, which it also tried at 24 other places. Another learned potential climbed from 32 copies of the lowest tops. DFT tried 2 of the lowest paths, and a lower one may exist. Moves between sites and conformers are taken to be faster than the step. One calculator jumped between all these structures, which is the likely cause of any warning on its trajectory's energy.", "known_errors": ["Against 15 barriers of small molecules on Ru, Rh, Ir and NiAl, derived from measurements (three are those of functionals that match molecular beams, one of them RPBE), the mean absolute error was 0.41 eV (46% of the mean size) in rev-vdW-DF2, 0.50 (55%) in r²SCAN+rVV10, 0.35 (39%) in optB88-vdW and 0.16 (18%) in RPBE. On average rev-vdW-DF2 put the 7 from the gas 0.56 eV (77%) too low, the 5 splittings on the surface 0.29 eV (31%) too low and the 3 recombinations 0.28 eV (22%) too high. In rev-vdW-DF2, 29 differences between them of over 0.2 eV (0.87 on average) were 58% off, and 86% had the right sign. So rev-vdW-DF2 missed our pass mark (0.2 eV and 25%, with differences under 50% off and 85% right in sign). RPBE met it. Trends between faces are barely tested. No measured case had a halogen, a precursor or a large ligand, or was on Mo or a silicide.", "A random 162 steps were searched again on PET-MAD alone, about three times as hard and from another seed. In rev-vdW-DF2 its top was over 0.1 eV lower (about 14% of a typical barrier) in 24, and that much higher in 11. Only 10 of the lower ones were converged saddles that lead to the products, and those were at most 0.5 eV lower.", "As a test of the program alone, VASP made r²SCAN+rVV10 single points on the same structures for 1099 steps of smaller fragments without spin. Its barriers differed from our DFT code's by a mean 0.004 eV (0.6% of their mean size), and by at most 0.03."], "outcome": "The top is a saddle that was converged on DFT's forces, with a negative curvature along its mode. DFT relaxations from its two sides gave the structures before and after it. Those could stop at 0.05 eV/Å, so either may be a shelf and no true minimum. The saddle's mode hardly changes the reacting Si–H distance, so it's mainly another motion, such as a turn, a slide or an approach to the slab.", "top_above_the_reactants_eV": {"rev-vdW-DF2": 0.36, "r²SCAN+rVV10": 0.31, "optB88-vdW": 0.43, "RPBE": 0.46, "range": "0.15 eV, 38% of their mean size (0.12 eV without RPBE)"}, "reaction_energy_eV": {"rev-vdW-DF2": -0.71, "r²SCAN+rVV10": -0.87, "optB88-vdW": -0.55, "RPBE": -0.6, "range": "0.32 eV, 47% of their mean size (0.32 eV without RPBE)", "signs": "agree"}, "rates": {"about": "By transition-state theory, at kT/h over the highest in free energy of the top and the two sides, with no tunnelling, diffusion or count of equivalent paths. Where two fragments meet, a constant is per site, and is to be multiplied by both coverages. The adsorbate's atoms vibrate harmonically on a rigid slab, with imaginary modes and those under 50 cm⁻¹ raised to that, which understates the entropy of what is loosely bound.", "°C": [200, 300, 400], "forward": {"rev-vdW-DF2_zero_point_change_to_the_top_eV": -0.05, "rev-vdW-DF2_prefactor_over_the_top_at_300_°C_per_s": "5.8e+12", "log10_rate_constant_per_s": {"rev-vdW-DF2": [9.4, 10.0, 10.5], "r²SCAN+rVV10": [9.9, 10.4, 10.8], "optB88-vdW": [8.6, 9.4, 9.9], "RPBE": [8.3, 9.1, 9.7], "range": [1.6, 1.3, 1.1], "range_without_RPBE": [1.3, 1.0, 0.9]}}, "backward": {"rev-vdW-DF2_zero_point_change_to_the_top_eV": 0.02, "rev-vdW-DF2_prefactor_over_the_top_at_300_°C_per_s": "4.1e+12", "log10_rate_constant_per_s": {"rev-vdW-DF2": [1.0, 3.1, 4.5], "r²SCAN+rVV10": [-0.1, 2.1, 3.7], "optB88-vdW": [2.0, 3.9, 5.2], "RPBE": [1.1, 3.1, 4.5], "range": [2.1, 1.8, 1.5], "range_without_RPBE": [2.1, 1.8, 1.5]}}}, "in_rev-vdW-DF2": {"apart": {"cyclo[C(CF3)CHC(CF3)OSiHO]*": "C to 1 Ir (×2); C to 2 Ir; Si to 1 Ir", "cyclo[C(CF3)CHC(CF3)OSiO]*": "C to 1 Ir (×3); Si to 3 Ir", "H*": "H to 2 Ir"}, "along_the_path": {"before": {"eV_against_the_top_on_the_structures_mesh": -0.03, "parting_Si14–H15_Å": 1.49, "bonded": "C to 1 Ir (×2); C to 2 Ir; Si to 2 Ir"}, "top": {"eV_against_the_top_on_the_structures_mesh": 0.0, "parting_Si14–H15_Å": 1.51, "bonded": "C to 1 Ir (×2); C to 2 Ir; Si to 2 Ir"}, "after": {"eV_against_the_top_on_the_structures_mesh": -0.61, "parting_Si14–H15_Å": 2.5, "bonded": "C to 1 Ir (×3); Si to 4 Ir; H to 1 Ir"}}, "at_the_top": {"bonds_to_the_slab_Å": {"C5–Ir(s)": [2.1], "C6–Ir(s)": [2.3, 2.5], "C8–Ir(s)": [2.09], "Si14–Ir(s)": [2.38, 2.66]}, "own_bonds_Å": {"F1–C2": 1.35, "C2–F3": 1.35, "C2–F4": 1.35, "C2–C5": 1.53, "C5–C6": 1.48, "C6–C8": 1.47, "C8–C9": 1.53, "C9–F10": 1.35, "C9–F11": 1.37, "C9–F12": 1.35, "C8–O13": 1.39, "O13–Si14": 1.71, "Si14–H15": 1.51, "C5–O16": 1.38, "Si14–O16": 1.71}, "bader_charge_e": 0.11, "bader_charges_e": {"F1": -0.63, "C2": 1.76, "F3": -0.63, "F4": -0.61, "C5": 0.49, "C6": -0.13, "C8": 0.48, "C9": 1.75, "F10": -0.63, "F11": -0.62, "F12": -0.61, "O13": -1.27, "Si14": 2.53, "O16": -1.28}, "work_function_eV": {"clean": 5.53, "with_it": 5.68}, "d_band_centre_of_the_bonded_atoms_when_clean_eV": -2.08, "largest_move_of_a_slab_atom_Å": 0.21, "wavenumbers_cm-1": "139i 37 56 58 66 70 72 109 136 198 214 223 267 280 286 303 364 375 402 411 487 501 517 536 557 607 641 664 714 727 742 758 782 820 901 987 995 1059 1080 1103 1115 1163 1169 1190 1235 1337 2001 3090", "structure_Å": "F1 0.00 0.00 3.15; C2 1.22 0.56 2.97; F3 2.10 -0.42 2.67; F4 1.60 1.09 4.16; C5 1.18 1.65 1.89; C6 0.07 2.62 2.01; H7 -0.86 2.26 2.45; C8 0.33 4.07 2.10; C9 -0.57 4.85 3.05; F10 -1.84 4.42 3.02; F11 -0.57 6.19 2.75; F12 -0.13 4.75 4.32; O13 1.63 4.54 2.20; Si14 2.66 3.73 1.10; H15 4.05 3.99 1.63; O16 2.45 2.15 1.71; Ir(s) 0.34 1.11 0.04; Ir(s) -0.26 3.85 0.10; Ir(s) 2.11 4.27 -1.15; Ir(s) 4.60 3.38 -0.67"}}, "notes": ["Whatever has over nine atoms other than H is in a wider cell than the rest. Each energy is taken against its own cell's clean slab."], "run_times": ["a search for a fragment's poses with the learned potential PET-MAD (136 atoms): 1,353 s on 16 vCPUs (AMD EPYC).", "a search for a step's saddles with the learned potential PET-MAD (136 atoms): 2,117 s on 16 vCPUs (Intel Xeon).", "rev-vdW-DF2 search for a saddle and its ends in our DFT code, with the learned potential PET-MAD choosing the steps (136 atoms): 2,266 s on 16 vCPUs (Intel Xeon).", "rev-vdW-DF2 relaxation of a slab in our DFT code (120 atoms): 117 s on 16 vCPUs (AMD EPYC).", "rev-vdW-DF2 single point on a slab in our DFT code, with a search for lower electronic states, 3 runs (120 to 136 atoms): 74 to 1,150 s each on 16 vCPUs (AMD EPYC, Intel Xeon).", "r²SCAN+rVV10 single point on a slab in our DFT code, with a search for lower electronic states, 2 runs (120 to 136 atoms): 294 to 498 s each on 16 vCPUs (AMD EPYC, Intel Xeon).", "optB88-vdW single point on a slab in our DFT code, with a search for lower electronic states, 2 runs (120 to 136 atoms): 106 to 170 s each on 16 vCPUs (AMD EPYC, Intel Xeon).", "RPBE single point on a slab in our DFT code, with a search for lower electronic states, 2 runs (120 to 136 atoms): 81 to 89 s each on 16 vCPUs (AMD EPYC).", "searches for saddles and their ends with a learned potential, and not DFT (136 atoms): 29 s on one shared H100.", "rev-vdW-DF2 force constants of an adsorbate by finite differences in our DFT code, 3 runs (136 atoms): 1,200 to 4,562 s each on 16 vCPUs (AMD EPYC, Intel Xeon)."]}